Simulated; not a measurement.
{"formula": "LiNiPO4", "space_group": "Pnma", "property": "the optical frequencies, with the atoms that move in each", "method": {"name": "lattice dynamics at Γ, starting from the crystal as relaxed in HSEsol", "program": "our DFT code", "run_in": "HSEsol", "as_run": ["Our DFT code calculated the vibrations at Γ by perturbation theory in HSEsol, for the relaxed crystal, in its magnetic order. The force constants come from a coarser k-mesh than usual, on which soft polar vibrations come out too soft."], "in_general": "The harmonic frequencies at the zone centre of the primitive cell are calculated in the ground state's own method and magnetic order, for a metal or an insulator. They leave out the longitudinal shift, anharmonicity and the rest of the zone, so they can't show that a crystal is stable. Against 15 or more crystals' measurements, r²SCAN's and HSE06's highest frequency was typically 2 or 3% off, more if soft. Our DFT code gives the force constants, or VASP the forces on displaced atoms, from which our own scripts take them. The scripts impose the crystal's symmetry and the acoustic sum rule, and find the modes."}, "notes": ["Our DFT code calculated the vibrations at Γ by perturbation theory in HSEsol, for the relaxed crystal, in its magnetic order. The force constants come from a coarser k-mesh than usual, on which soft polar vibrations come out too soft."], "structure": {"cell": {"a": 9.941, "b": 5.79, "c": 4.637}, "sites": [["Li", "4a", 0, 0, 0], ["Ni", "4c", 0.2257, 0.25, 0.4853], ["P", "4c", 0.406, 0.25, 0.9191], ["O", "4c", 0.0497, 0.25, 0.7007], ["O", "4c", 0.4011, 0.25, 0.2456], ["O", "8d", 0.166, 0.5408, 0.2775]], "relaxed_in": "HSEsol", "starting_structure": "a measured one from the Crystallography Open Database"}, "values": {"lowest_optical_vibration_at_Γ_in_cm⁻¹": 115, "highest_vibration_at_Γ_without_the_longitudinal_shift_in_cm⁻¹": 1173}, "notes_on_the_results": {"notes": ["Optical vibrations at Γ in cm⁻¹, each with the element that has the largest share of its kinetic energy: 115 (53% Ni), 123 (59% Ni), 130 (42% O), 167 (53% O), 175 (68% Ni), 180 (61% Ni), 185 (79% O), 185 (44% O), 196 (85% O), 196 (43% O), 199 (79% Ni), 201 (70% Li), 203 (64% Ni), 209 (92% Ni), 221 (63% Li), 231 (38% Li), 232 (40% O), 248 (43% O), 249 (74% Li), 250 (45% Li), 252 (52% O), 258 (63% O), 259 (59% O), 262 (67% O), 264 (36% Li), 266 (55% O), 271 (62% Li), 293 (40% O), 299 (60% O), 310 (66% Li), 312 (39% O), 314 (93% O), 317 (54% Ni), 330 (92% O), 331 (52% Li), 331 (90% O), 336 (77% O), 358 (83% O), 361 (90% O), 367 (54% O), 375 (49% Li), 427 (97% O), 440 (72% Li), 441 (70% Li), 445 (96% O), 460 (85% O), 468 (95% O), 468 (82% O), 475 (98% O), 495 (81% Li), 500 (64% O), 515 (50% O), 525 (96% O), 542 (65% O), 544 (63% O), 577 (67% O), 581 (79% O), 582 (79% O), 592 (81% O), 593 (82% O), 602 (78% O), 640 (77% O), 645 (65% O), 660 (68% O), 661 (79% O), 961 (98% O), 962 (99% O), 967 (98% O), 967 (98% O), 972 (60% O), 980 (58% O), 1000 (59% O), 1008 (57% O), 1037 (59% O), 1048 (58% O), 1056 (61% O), 1099 (58% O), 1100 (56% O), 1115 (58% O), 1125 (55% O), 1173 (57% O). In a polar crystal these are the transverse frequencies.", "Each element's frequency in cm⁻¹, if one of its atoms moved in every primitive cell, all in step, with the other atoms held, as a root mean square over sites and directions: Li 366, Ni 237, P 753 and O 612. The root mean square of all the frequencies at Γ, with the three acoustic ones as zero, is 568 cm⁻¹."]}, "run_times": {"this_calculation": ["Our DFT code, HSEsol DFPT Γ-point phonons with their ground state (28 atoms, 18 k-points, spin-polarised): 1.7 h on 32 vCPUs (Intel Xeon)."]}}